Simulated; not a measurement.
{"material": "AuGa", "space_group": "Pnma (62)", "method": "Plane-wave PAW DFT in our DFT code, on a perfect, fully ordered crystal, which may really be disordered, or stable only at another pressure or temperature. The main method, r²SCAN, relaxed it at 0 K within its space group, and searched its primitive cell for a lower electronic or magnetic state. Its Fermi surface is in r²SCAN, PBEsol, LAK (the meta-GGA of Lebeda, Aschebrock and Kümmel), HSE06 and r²SCAN with spin–orbit coupling, all from that structure and any moments, with no further search. Spin–orbit coupling is left out unless it's named. The interpolated bands were cut into sheets at a row of energies, for a thermal mean at 295 K, and Chambers's formula was summed over the electrons' semiclassical orbits on them, without magnetic breakdown. Except in any section on phonons, the scattering isn't calculated. Every state is assumed to have either the same mean free path λ or the same relaxation time, whose size then cancels from the weak-field Hall coefficient. In r²SCAN with spin–orbit coupling the sheets are the program's coarser ones, since the run with the usual ones failed. The Hall tensors for assumed scattering in r²SCAN with spin–orbit coupling, at 295 K, and any bands' parts of them, come instead from further runs, in which our own code summed the weak-field limit of Chambers's formula over the sheets' triangles, with no orbits. Those sheets were cut at the usual accuracy, though in r²SCAN with spin–orbit coupling without the program's optional refinement.", "definitions": "The Hall tensor R is that of E = (R B) × J, and is negative for electrons. Its mean is a third of its trace. The Hall density is 1/|eR|, from that mean, and counts the carriers only for a single round pocket. ρλ is the resistivity times an equal path, and its mean is that of the mean conductivity. The Hall mobility is the size of the mean R over the mean resistivity, so in an anisotropic metal it mixes directions. It's left out where the anisotropy is extreme, or puts it above the mobility for every choice of axes. The ballistic conductance is per area of the named plane. x lies along a, y in the plane of a and b, and z at right angles to both.", "tests": "Our tests, as shares of a Hall tensor's largest component (or of 0.5e-10 m³/C, if that is more), for assumed scattering: in the main method, finer meshes and sheets moved about 4,000 metals' tensors at 0 K by a median 0.3%, about one in 100 by over 10%, and the worst by 56%. Our own sum over the triangles stands in for the orbits where the usual sheets failed, where ρλ differs over tenfold between directions, or where the tensors at 0 and 295 K lie very far apart. In PBEsol, VASP with BoltzTraP2 repeated 131 cells of up to 8 atoms within a median 2.5% for equal paths and 5% for equal times, though a tenth were over about 20% off, and the worst 73%. The finer settings moved the mean transverse magnetoresistance at 100 T nm by a median 0.3% of itself and up to 20%, where it's over 0.001%. HSE06's k-mesh is twice as coarse as the others', and neither it nor the phonons' meshes were tested.", "lab_check": "Our Hall coefficients missed their lab check, which was fixed beforehand for equal paths. In 15 nonmagnetic compounds at room temperature, two of them silicides and none an aluminide, the main method's differed from the measured ones by a median 59%, with one sign wrong, and 5 of 14 elements' signs were wrong too. For equal times the compounds' differed by 57%, with no sign wrong. With the phonons' own scattering they differed by 39%, with no sign wrong, in the 14 that gave a value. Most of the measurements are of films or were read off figures, and three doubtful ones were left out. Other studies of three of our worst misses, which we looked for only afterwards, differ from those used by up to tenfold and lie nearer to ours, so these figures may overstate our errors up to twofold.", "series": ["The Au–Ga system: Hall coefficients", "Crystals in Pnma with 4 Au and 4 X in the primitive cell: Hall coefficients"], "doubts": ["Some of these results are doubtful; see the notes after them."], "with_the_phonons'_scattering": {"method": "The linearised Boltzmann equation was solved at 295 K, at each functional's own 0 K lattice and without spin–orbit coupling, with harmonic phonons and their couplings from density-functional perturbation theory. It leaves out thermal expansion, anharmonicity, defects and all other scattering. The mean free path is ρλ over the resistivity, averaged over three axes.", "doubts": ["Some of these results are doubtful; see the notes after them."], "by_method": {"r²SCAN": {"Hall_coefficient_1e-10_m3_C": {"field along a": 0.354, "field along b": -0.652, "field along c": -0.21, "mean": -0.169}, "resistivity_uohm_cm": {"along a": 10.5, "along b": 15.2, "along c": 20.4, "mean": 14.3}, "mean_free_path_nm": 9.33, "Hall_mobility_cm2_V_s": 1.2, "cell_lengths_A": [6.165, 3.621, 6.352]}}, "the_resistivity's_lab_check": "This method missed its lab check. At room temperature the main method differed from the measured phonon-limited resistivities of 10 compounds by a factor of 1.6 on average (7 too low). Studies of one compound can differ by 70%. It differed from 16 less certain values, most of which include defects' resistance, by a factor of 1.9 on average (15 too low).", "notes_on_the_results": {"doubts": ["In r²SCAN the program puts the Hall tensor's numerical error at over 5%."]}}, "Hall_coefficient_at_295_K_for_assumed_scattering_1e-10_m3_C": {"r²SCAN": {"equal_mean_free_paths": {"field along a": 0.63, "field along b": -0.909, "field along c": -0.311, "mean": -0.197}, "equal_relaxation_times": {"field along a": 0.287, "field along b": -0.879, "field along c": -0.263, "mean": -0.285}}, "PBEsol": {"equal_mean_free_paths": {"field along a": 0.665, "field along b": -0.585, "field along c": -0.321, "mean": -0.081}, "equal_relaxation_times": {"field along a": 0.367, "field along b": -0.752, "field along c": -0.239, "mean": -0.208}}, "LAK": {"equal_mean_free_paths": {"field along a": 0.739, "field along b": -1.15, "field along c": -0.189, "mean": -0.199}, "equal_relaxation_times": {"field along a": 0.294, "field along b": -0.899, "field along c": -0.215, "mean": -0.274}}, "HSE06": {"equal_mean_free_paths": {"field along a": 0.301, "field along b": -1.45, "field along c": -0.363, "mean": -0.504}, "equal_relaxation_times": {"field along a": -0.032, "field along b": -1.11, "field along c": -0.258, "mean": -0.466}}, "r²SCAN with spin–orbit coupling": {"equal_mean_free_paths": {"field along a": 0.609, "field along b": -1.39, "field along c": -0.318, "mean": -0.366}, "equal_relaxation_times": {"field along a": 0.313, "field along b": -1.27, "field along c": -0.222, "mean": -0.393}}}, "its_mean_for_equal_paths": {"sign": "All 5 methods with a value have it negative, though they share that assumption.", "range_across_methods_1e-10_m3_C": 0.423, "as_percent_of_their_mean_size": 160.0}, "from_that_mean": {"r²SCAN": {"sign": "as of electrons", "Hall_density_1e22_per_cm3": 31.7, "Hall_density_per_atom": 5.62, "Hall_mobility_for_each_nm_of_path_cm2_V_s": 0.149}, "PBEsol": {"sign": "as of electrons", "Hall_density_1e22_per_cm3": 77.5, "Hall_density_per_atom": 13.7, "Hall_mobility_for_each_nm_of_path_cm2_V_s": 0.0611}, "LAK": {"sign": "as of electrons", "Hall_density_1e22_per_cm3": 31.4, "Hall_density_per_atom": 5.57, "Hall_mobility_for_each_nm_of_path_cm2_V_s": 0.15}, "HSE06": {"sign": "as of electrons", "Hall_density_1e22_per_cm3": 12.4, "Hall_density_per_atom": 2.2, "Hall_mobility_for_each_nm_of_path_cm2_V_s": 0.376}, "r²SCAN with spin–orbit coupling": {"sign": "as of electrons", "Hall_density_1e22_per_cm3": 17.1, "Hall_density_per_atom": 3.03, "Hall_mobility_for_each_nm_of_path_cm2_V_s": 0.268}}, "by_band_in_r²SCAN_for_equal_paths": {"about": "The bands near the Fermi level, upwards in energy, but for those with next to no part. Two that a screw axis sticks together on a face of the zone count as one.", "bands": [{"percent_of_the_conductivity": 50.0, "part_of_the_mean_Hall_coefficient_1e-10_m3_C": 2.28}, {"percent_of_the_conductivity": 50.0, "part_of_the_mean_Hall_coefficient_1e-10_m3_C": -2.47}]}, "magnetoresistance": {"about": "The rise of the resistivity in a field, in % and to no finer than 0.001, for equal paths. It depends only on the field times the path. A mean is over fields and currents along x, y and z. These values have no lab check.", "transverse_mean": {"r²SCAN": {"100 T nm": 1.9, "1000 T nm": 44.0}, "PBEsol": {"100 T nm": 1.9, "1000 T nm": 44.0}, "LAK": {"100 T nm": 1.9, "1000 T nm": 43.0}, "HSE06": {"100 T nm": 1.9, "1000 T nm": 42.0}, "r²SCAN with spin–orbit coupling": {"100 T nm": 1.8, "1000 T nm": 47.0}}, "longitudinal_mean": {"r²SCAN": {"100 T nm": 0.85, "1000 T nm": 16.0}, "PBEsol": {"100 T nm": 0.85, "1000 T nm": 16.0}, "LAK": {"100 T nm": 0.82, "1000 T nm": 16.0}, "HSE06": {"100 T nm": 0.79, "1000 T nm": 15.0}, "r²SCAN with spin–orbit coupling": {"100 T nm": 0.69, "1000 T nm": 13.0}}, "in_r²SCAN_at_100_T_nm": {"field along x": {"current along x": 0.56, "current along y": 1.2, "current along z": 2.4}, "field along y": {"current along x": 1.1, "current along y": 0.91, "current along z": 1.8}, "field along z": {"current along x": 1.8, "current along y": 2.9, "current along z": 1.1}}}, "Fermi_surface": {"r²SCAN": {"rho_lambda_1e-16_ohm_m2": {"along a": 9.41, "along b": 14.9, "along c": 18.8, "mean": 13.3}, "mean_speed_1e5_m_s": 11.1, "ballistic_conductance_1e15_S_m2": {"(001)": 0.437, "(100)": 0.68, "(010)": 0.494, "(110)": 0.579, "(101)": 0.604, "(011)": 0.501, "(111)": 0.571}}, "PBEsol": {"rho_lambda_1e-16_ohm_m2": {"along a": 9.46, "along b": 14.9, "along c": 18.3, "mean": 13.2}, "mean_speed_1e5_m_s": 10.5, "ballistic_conductance_1e15_S_m2": {"(001)": 0.448, "(100)": 0.679, "(010)": 0.494, "(110)": 0.582, "(101)": 0.605, "(011)": 0.503, "(111)": 0.573}}, "LAK": {"rho_lambda_1e-16_ohm_m2": {"along a": 9.21, "along b": 15.1, "along c": 19.5, "mean": 13.3}, "mean_speed_1e5_m_s": 11.5, "ballistic_conductance_1e15_S_m2": {"(001)": 0.422, "(100)": 0.689, "(010)": 0.492, "(110)": 0.577, "(101)": 0.608, "(011)": 0.499, "(111)": 0.569}}, "HSE06": {"rho_lambda_1e-16_ohm_m2": {"along a": 9.63, "along b": 14.7, "along c": 19.3, "mean": 13.4}, "mean_speed_1e5_m_s": 12.3, "ballistic_conductance_1e15_S_m2": {"(001)": 0.426, "(100)": 0.667, "(010)": 0.499, "(110)": 0.575, "(101)": 0.595, "(011)": 0.504, "(111)": 0.568}}, "r²SCAN with spin–orbit coupling": {"rho_lambda_1e-16_ohm_m2": {"along a": 9.63, "along b": 15.4, "along c": 19.7, "mean": 13.7}, "mean_speed_1e5_m_s": 10.7, "ballistic_conductance_1e15_S_m2": {"(001)": 0.417, "(100)": 0.66, "(010)": 0.476, "(110)": 0.563, "(101)": 0.587, "(011)": 0.484, "(111)": 0.555}}}, "at_0_K": {"Hall_coefficient_1e-10_m3_C": {"r²SCAN": {"equal_mean_free_paths": {"field along a": 0.665, "field along b": -0.972, "field along c": -0.279, "mean": -0.195}, "equal_relaxation_times": {"field along a": 0.305, "field along b": -0.871, "field along c": -0.26, "mean": -0.275}}}, "largest_change_of_a_component_with_finer_meshes_and_sheets_in_r²SCAN": {"equal_mean_free_paths": {"1e-10_m3_C": 0.003, "percent_of_the_largest_component": 0.3}, "equal_relaxation_times": {"1e-10_m3_C": 0.002, "percent_of_the_largest_component": 0.3}}}, "copper_calculated_likewise": {"Hall_coefficient_at_295_K_1e-10_m3_C": {"with_the_phonons'_scattering": {"r²SCAN": -0.399, "PBEsol": -0.389, "RPBE": -0.477}, "equal_mean_free_paths": {"r²SCAN": -0.357, "PBEsol": -0.358, "LAK": -0.35, "HSE06": -0.375}, "equal_relaxation_times": {"r²SCAN": -0.452, "PBEsol": -0.453, "LAK": -0.444, "HSE06": -0.472}}, "transverse_magnetoresistance_at_100_T_nm_percent": {"r²SCAN": 0.027, "PBEsol": 0.027, "LAK": 0.027, "HSE06": 0.028}}, "structure_in_r²SCAN": {"conventional_cell": {"lengths_A": [6.1646, 3.6215, 6.3523], "angles_deg": [90.0, 90.0, 90.0]}, "primitive_vectors_A": [[6.1646, 0.0, 0.0], [0.0, 3.6215, 0.0], [0.0, 0.0, 6.3523]], "fractional_sites": [["Au", 0.0048, 0.25, 0.1881], ["Au", 0.4952, 0.75, 0.6881], ["Au", 0.9952, 0.75, 0.8119], ["Au", 0.5048, 0.25, 0.3119], ["Ga", 0.1787, 0.25, 0.5741], ["Ga", 0.3213, 0.75, 0.0741], ["Ga", 0.8213, 0.75, 0.4259], ["Ga", 0.6787, 0.25, 0.9259]]}, "notes_on_the_results": {"doubts": ["In r²SCAN its bands' parts of the mean Hall coefficient for equal paths nearly cancel, so unequal scattering could change even its sign.", "In r²SCAN its ρλ differs 2-fold between directions, so a polycrystal's Hall coefficient can lie far from this mean."]}, "run_times": ["r²SCAN relaxation of the crystal, with a search for lower electronic states, in our DFT code (8 atoms): 67 s on 32 vCPUs (AMD EPYC).", "r²SCAN Fermi sheets at 295 K, with their orbits in a magnetic field, in our DFT code (8 atoms): 233 s on 16 vCPUs (AMD EPYC).", "r²SCAN Fermi sheets at 0 K, with their orbits in a magnetic field, in our DFT code, 2 runs (8 atoms): 53 to 87 s each on 16 vCPUs (AMD EPYC, Intel Xeon).", "PBEsol Fermi sheets at 295 K, with their orbits in a magnetic field, in our DFT code (8 atoms): 206 s on 16 vCPUs (Intel Xeon).", "LAK Fermi sheets at 295 K, with their orbits in a magnetic field, in our DFT code (8 atoms): 344 s on 16 vCPUs (Intel Xeon).", "HSE06 Fermi sheets at 295 K, with their orbits in a magnetic field, in our DFT code (8 atoms): 653 s on 16 vCPUs (AMD EPYC 9755).", "r²SCAN with spin–orbit coupling Fermi sheets at 295 K, with their orbits in a magnetic field, in our DFT code, in which at least one calculation stopped for want of memory: 167 s on 16 vCPUs (AMD EPYC).", "r²SCAN with spin–orbit coupling Fermi sheets at 295 K, with their orbits in a magnetic field, in our DFT code (8 atoms): 185 s on 16 vCPUs (Intel Xeon).", "r²SCAN phonons and their Hall coefficient, in our DFT code (8 atoms): 1,706 s on 32 vCPUs (AMD EPYC).", "r²SCAN with spin–orbit coupling Fermi sheets at 295 K, for the sum over their triangles, in our DFT code (8 atoms): 231 s on 16 vCPUs (Intel Xeon)."]}